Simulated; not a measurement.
{"formula": "Ti4Mn3Ga", "space_group": "Pmmm", "property": "optical response and colour of a metal", "method": {"name": "r²SCAN", "program": "dft", "known_error": "In our tests on 21 metals, its reflectance near 633 nm missed the measured one by 4 percentage points in the median, but by 19 to 28 in copper, TiN and AuAl₂, and in an earlier test by 38 in VN."}, "notes": ["The spectrum is that of independent particles, without local fields or spin–orbit coupling. The free electrons' damping isn't calculated, but taken as 0.1 eV. The transitions between bands are smeared by 0.1 eV, and their lifetimes, which would smooth peaks and dips, are left out.", "A reflectance is a flat surface's at normal incidence, and the colour is that of its mirror reflection in daylight. They and ε are means over polarisations. The film is free-standing and has that mean ε, and the sunlight is AM1.5G. The sphere is far smaller than the wavelength, and a value for a range is a mean over photon energy. The dip is the lowest clear local minimum from 390 to 750 nm, and its place is only rough.", "These are the figures of the magnetic order that is given, and can change much with that order. The plasma energy and colour can be far off if the moments are false.", "The lowest plasmon is taken as the first energy at which ε₁ rises through zero with an ε₂ under 2, or under 5 if that zero is sharp. The strongest peak of energy loss can lie far higher. Over 8 eV ε₁ often grazes zero, so the plasmon can be many eV wide, and another zero could have counted. Its energy hasn't been tested against measurement.", "The remaining notes are on the crystal's structure and ground state.", "r²SCAN can give a metal moments that are too large, or that the real one lacks, and can choose the wrong order."], "caution": "The crystal's structure or ground state is in some doubt; see the notes after the results.", "values": {"unscreened_plasma_energy_of_free_electrons_eV": 3.76, "least_unscreened_plasma_energy_over_polarisations_eV": 3.0, "polarisation_of_plasmon_and_onset": "along a", "lowest_plasmon_eV": 17.16, "interband_onset_eV": null, "reflectance_percent": {"450 nm": 48, "550 nm": 45, "633 nm": 48, "650 nm": 49}, "permittivity_at_633_nm": {"ε1": 2.0, "ε2": 16}, "dip_in_reflectance": {"wavelength_nm": 550, "reflectance_percent": 45}, "interband_ε2": {"0.5 eV": 78, "0.75 eV": 48, "1 eV": 34, "1.25 eV": 30, "1.5 eV": 22, "2 eV": 15, "3 eV": 18, "5 eV": 9.9}, "colour_CIELAB": {"L*": 73, "a*": 2, "b*": -2, "C*": 3}, "sunlight_absorbed_by_an_opaque_piece_percent": 44, "daylight_through_a_10_nm_film_percent": 28, "width_of_hyperbolic_range_eV": 0.0, "absorption_of_a_small_sphere_in_water_um2_per_um3": {"400 to 700 nm": 12, "700 to 1350 nm": 5.8}, "mean_interband_ε2_from_800_to_2500_nm": 40}, "structure": {"cell": {"a": 3.09, "b": 4.403, "c": 8.497}, "sites": [["Ti", "1a", 0, 0, 0], ["Ti", "1c", 0, 0, 0.5], ["Ti", "2r", 0, 0.5, 0.2354], ["Mn", "1f", 0.5, 0.5, 0], ["Mn", "2s", 0.5, 0, 0.2496], ["Ga", "1h", 0.5, 0.5, 0.5]], "relaxed_in": "r²SCAN", "starting_structure": "a calculated one from the Alexandria database"}, "ground_state": {"method": "r²SCAN", "program": "dft", "energy_above_hull_meV_per_atom": 34, "magnetic_order": "ferrimagnetic", "kind_of_order_is_decided_in_this_method": false}, "notes_on_the_results": {"notes": ["The free electrons' plasma energy is 3.76 eV (4.5 along a, 3.6 along b and 3.0 along c). The plasmon is given for light polarised along a, where the crystal conducts best. That polarisation's ε₁ first rises through zero at 1.91 eV, but with an ε₂ of 17 that is too damped to count as a plasmon. The lowest zero that is sharp, or has little loss, is the plasmon at 17.16 eV.", "Up to 8 eV, the mean ε₂ of the transitions between bands has a local peak of 22 at 3.5 eV. For light polarised along a, the ε₂ of the transitions between bands is already over 1 at 0.3 eV, the lowest energy that is looked at, so no onset is given. A clear window, in which it stays under 1 just above the plasmon, is looked for only where the plasmon lies under 5 eV.", "At 633 nm, depending on the polarisation, it reflects 49% along a, 45% along b and 49% along c, a contrast of 4 points.", "The absorption of a small sphere of it in water has no strong, clear peak between 0.5 and 5 eV, but rises to 53 μm² per μm³ by 5 eV. The sphere's plasmon needs ε₁ near −3.5 and a small ε₂.", "From 1.80 eV to 1.90 eV, ε₁ is negative for one polarisation and positive for another. But to count as hyperbolic it has to be larger in size than ε₂ in both, and no such range is 0.05 eV wide. Within that stretch it comes nearest at 1.83 eV, where ε is −0.70 + 18i along a, 0.75 + 15i along b and 0.18 + 18i along c.", "The remaining notes are on the crystal's structure and ground state.", "Another structure of this formula, one built by analogy with a form of Ti₄Mn₃Fe, in space group P4/mmm, lies 27 meV per atom below the crystal.", "The magnetic order is undecided, since the lowest states are too close to rank with confidence."]}, "run_times": {"this_property": ["r²SCAN single point with independent-particle optics (8 atoms, 704 k-points, 352-point k-mesh for the optics, 127 bands, k·p interpolation between the k-points, spin-polarised): 56 s on 16 vCPUs (AMD EPYC)."]}}